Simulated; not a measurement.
{"formula": "Y2MnRh3", "space_group": "R-3m", "property": "magnetic moments under pressure", "method": {"name": "r²SCAN, from cells of slightly less and more volume with the shape and atoms relaxed, at 0 K", "program": "dft", "known_error": "In our tests of r²SCAN on three strongly magnetic metals, the net moment's fall with pressure was within 12% of the measured one in two of them, but three times too small in YFe₂, and in 29 crystals whose d ln m/d ln V was 1 or more, another meta-GGA found no magnetic order in half, and typically differed by a factor of two in the rest."}, "notes": ["The remaining notes are on the crystal's structure and ground state.", "r²SCAN can give a metal moments that are too large, or that the real one lacks, and can choose the wrong order."], "caution": "The crystal's structure or ground state is in some doubt; see the notes after the results.", "structure": {"cell": {"a": 5.529, "c": 12.098}, "sites": [["Y", "6c", 0, 0, 0.371], ["Mn", "3a", 0, 0, 0], ["Rh", "9d", 0.5, 0, 0.5]], "relaxed_in": "r²SCAN", "starting_structure": "a guess, made by putting other elements into another crystal's structure, and relaxing or resizing it with learned potentials"}, "values": {"log_moment_slope_with_log_volume": 0.65, "hydrostatic_bulk_modulus_GPa": 132}, "ground_state": {"method": "r²SCAN", "program": "dft", "energy_above_hull_meV_per_atom": 0, "magnetic_order": "antiferromagnetic"}, "notes_on_the_results": {"notes": ["With 2% less and more volume (steps of 0.02 in ln V), and the shape and atoms relaxed, in the same magnetic order, the pressure changes by +2.76 and −2.52 GPa, which is a bulk modulus of 132 GPa. Each 1% of volume changes a by 0.37% and c by 0.25%.", "The integral of the spin density's size, which is 0.78 μB per atom, changes by −1.33% when squeezed and by +1.27% when stretched, so d ln m/d ln V is 0.65.", "The remaining notes are on the crystal's structure and ground state.", "In its magnetic order, a distortion strains the crystal by up to 0.4%, which is averaged out in the structure that is given."]}, "run_times": {"this_property": ["r²SCAN relaxation in a fixed cell, 7 runs (12 atoms, 500 k-points, spin-polarised): from 36 s (1 step) to 74 s (3 steps) on 16 vCPUs (AMD EPYC), summing to 6.9 min."]}}